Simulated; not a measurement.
{"formula": "ZnSnSbAs", "space_group": "Cc", "property": "point defect", "of": {"defect": "interstitial H"}, "method": {"name": "HSE06 supercell at one k-point, with the atoms held where r²SCAN+rVV10 left them after a search in PBEsol, and corrected for its size", "program": "VASP 6.6.1, with our DFT code for the band gap and the permittivities, and pydefect 0.10.1 for the correction", "known_error": "Hydrogen's levels were 0.09 eV from measured ones on average in eight semiconductors."}, "notes": ["Charges from +1 to −1 were calculated, in a supercell of 48 atoms whose images lie 11.3 Å apart. There, at one mean-value k-point, away from Γ, VASP relaxed eleven defect structures with PBEsol, and then, with r²SCAN+rVV10, the best at each charge that the defect held. A relaxation stops, often at its first step in the second functional, once it is predicted to gain under 4 meV more in the first or 8 meV in the second, and that gain is counted. One that runs out of steps may have up to 50 meV left. The size correction (after Kumagai and Oba) uses a static permittivity of 14.4 to 17.0 by axis, from our DFT code's perturbation theory with r²SCAN. That functional gives this crystal a direct gap of only 0.19 eV, so the permittivity is a rough one, from a coarse k-mesh that avoids the points of high symmetry.", "A shallow level's depth isn't the hybrid's own, since the model takes its mass and permittivity from the study in r²SCAN.", "The remaining notes are on the crystal's structure and ground state.", "The ground state's two gaps alone don't show whether spin–orbit coupling has inverted the bands.", "With spin–orbit coupling a gap in r²SCAN+rVV10 is usually too narrow, unless the bands are inverted, so it needn't be nearer the real one than the gap without."], "caution": "Some of these results are doubtful; see the notes after them.", "values": {"host_band_gap_eV": 0.51, "stable_charges": [1, 0], "transition_levels": [{"charges": "+1/0", "above_valence_band_eV": 0.51, "below_conduction_band_eV": 0.0, "kind": "shallow donor"}]}, "structure": {"cell": {"a": 8.575, "b": 8.574, "c": 7.418, "beta": 125.18}, "sites": [["Zn", "4a", 0, 0.1393, 0], ["Sn", "4a", 0.025, 0.3851, 0.5], ["Sb", "4a", 0.1249, 0.1114, 0.7507], ["As", "4a", 0.1498, 0.3632, 0.2494]], "relaxed_in": "r²SCAN+rVV10", "starting_structure": "a calculated one from the Open Quantum Materials Database"}, "ground_state": {"method": "r²SCAN+rVV10", "program": "our DFT code", "energy_above_hull_meV_per_atom": 12, "magnetic_order": "none"}, "notes_on_the_results": {"notes": ["VASP then ran HSE06 on three of the defect's structures and on the perfect cell, with the atoms held. Those are the states that were stable in r²SCAN or might become so, and the hybrid hasn't tested any other charge. The valence-band top is the perfect cell's highest level, moved by r²SCAN's step from its k-point to the true top, and the gap of 0.5 eV is HSE06's by our DFT code. These values leave out spin–orbit coupling, which narrows the ground state's gap by 0.11 eV.", "As the Fermi level rises through the gap, the defect's charge goes from +1 to 0. (+1/0) is shallow: no deeper state of its electron was found, and a hydrogen-like model with a calculated band mass of 0.054 free-electron masses binds it by under 0.01 eV. No negative state was found to be stable in the gap (though the crossing (+1/−1) lies only 0.12 eV inside the conduction band).", "Counting from the valence-band top, the study from r²SCAN+rVV10's energies, in the same gap, has (+1/−1) at 0.43 eV.", "At a charge of +1, it has 1 As at 1.54 Å.", "Only its likeliest places were calculated, so a lower one may have been missed. With so narrow a gap in r²SCAN the bands are far from parabolic, so the band mass is rough, and so is a shallow level's depth. Only the nearest neighbours are listed, so longer bonds may be left out.", "The remaining notes are on the crystal's structure and ground state.", "In r²SCAN+rVV10, a gap as narrow as this crystal's is often half the real one, or less."]}, "run_times": {"this_property": ["Our DFT code, r²SCAN single point, 2 runs (8 atoms): 11 s (45 k-points) and 29 s (180 k-points) on 4 vCPUs (AMD EPYC).", "Our DFT code, r²SCAN single point with band energies (8 atoms, 5×5×5 k-mesh, bands at 194 k-points): 17 s on 16 vCPUs (AMD EPYC).", "Our DFT code, r²SCAN single point with band energies, 2 runs (8 atoms, 5×5×5 k-mesh): 19 s (bands at 5 k-points) and 26 s (bands at 20 k-points) on 4 vCPUs (AMD EPYC).", "Our DFT code, HSE06 single point with band energies, 2 runs (8 atoms, 75 k-points): 2.2 min (bands at 3 k-points) and 3.0 min (bands at 5 k-points) on 16 vCPUs (AMD EPYC).", "Our DFT code, r²SCAN single point with band energies (8 atoms, 75 k-points, bands at 4 k-points): 13 s on 4 vCPUs (AMD EPYC).", "Our DFT code, r²SCAN DFPT permittivity and Born charges with their ground state (8 atoms, 36 k-points): 1.9 min on 16 vCPUs (AMD EPYC).", "Our DFT code, r²SCAN DFPT Γ-point phonons with their ground state (8 atoms, 36 k-points): 28 s on 16 vCPUs (AMD EPYC).", "pydefect, finite-size charge corrections, 13 runs: 2 s each on 4 vCPUs (AMD EPYC), summing to 26 s.", "Its runs, timed or not, include those on the perfect crystal, and the semilocal search for the defect's structures."]}}